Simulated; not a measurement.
{"step": "CCCH2CH(O)O* → CCCHCH(O)O* + H*", "face": "W(110)", "about": "Part of a network of reactions for the thermal atomic layer deposition of W on itself. The slab was cut from the crystal at rev-vdW-DF2's lattice (a = 3.172 Å), and is 6.7 Å thick, with its lowest 50% of atoms held. In rev-vdW-DF2's tests of this slab with Cl, CO and an adatom, a finer k-mesh than the energies' moved an energy of adsorption by up to 0.04 eV (2.1%), a wider cell (where the site was the same) by 0.010 eV (0.5%), and more held layers by 0.02 eV (0.8%), where the percentages are of those energies' mean size.", "method": "Plane-wave PAW DFT in our DFT code. rev-vdW-DF2 made the structures and vibrations, from starts that learned potentials proposed, and r²SCAN+rVV10, optB88-vdW and RPBE are single points on those structures. optB88-vdW is close kin to rev-vdW-DF2, so their agreement shows little, and RPBE has no dispersion, so it binds large fragments too weakly. A star marks what is adsorbed. Each fragment is alone in its cell on a clean face, where a film that grows is crowded and rough. Energies are electronic, with no zero-point energy unless they say so. The slab is W64, with its lowest 32 atoms held, in a cell of 1.14 nm² by 22.5 Å, with a dipole correction. Its k-mesh is 3×3 for structures and 3×3 for energies, which are extrapolated from a Gaussian smearing of 0.2 eV. Each energy had a search for lower electronic states. rev-vdW-DF2's also tested for a magnet, and the other methods have spin only where it found one. Wavenumbers are with the slab held still, so by the reduced mass the stretch of a bond to one of its atoms is too low, by up to about half where that atom is much the lighter. Reactants and products are each at their lowest found, and apart, from runs that aren't among those timed here. Atoms count as bonded within 1.22 times the sum of their covalent radii plus 0.1 Å, and hollows of different stacking aren't told apart.", "search": "The learned potential PET-MAD began 18 scans and 40 guesses with the bonds half made, and refined the lowest, which it also tried at 24 other places. Another learned potential climbed from 32 copies of the lowest tops. DFT tried 2 of the lowest paths, and a lower one may exist. Moves between sites and conformers are taken to be faster than the step. One calculator jumped between all these structures, which is the likely cause of any warning on its trajectory's energy.", "known_errors": ["Against 15 barriers of small molecules on Ru, Rh, Ir and NiAl, derived from measurements (three are those of functionals that match molecular beams, one of them RPBE), the mean absolute error was 0.41 eV (46% of the mean size) in rev-vdW-DF2, 0.50 (55%) in r²SCAN+rVV10, 0.35 (39%) in optB88-vdW and 0.16 (18%) in RPBE. On average rev-vdW-DF2 put the 7 from the gas 0.56 eV (77%) too low, the 5 splittings on the surface 0.29 eV (31%) too low and the 3 recombinations 0.28 eV (22%) too high. In rev-vdW-DF2, 29 differences between them of over 0.2 eV (0.87 on average) were 58% off, and 86% had the right sign. So rev-vdW-DF2 missed our pass mark (0.2 eV and 25%, with differences under 50% off and 85% right in sign). RPBE met it. Trends between faces are barely tested. No measured case had a halogen, a precursor or a large ligand, or was on Mo or a silicide.", "A random 162 steps were searched again on PET-MAD alone, about three times as hard and from another seed. In rev-vdW-DF2 its top was over 0.1 eV lower (about 14% of a typical barrier) in 24, and that much higher in 11. Only 10 of the lower ones were converged saddles that lead to the products, and those were at most 0.5 eV lower.", "As a test of the program alone, VASP made r²SCAN+rVV10 single points on the same structures for 1099 steps of smaller fragments without spin. Its barriers differed from our DFT code's by a mean 0.004 eV (0.6% of their mean size), and by at most 0.03."], "outcome": "The top is a saddle that was converged on DFT's forces, with a negative curvature along its mode. DFT relaxations from its two sides gave the structures before and after it. Those could stop at 0.05 eV/Å, so either may be a shelf and no true minimum.", "top_above_the_reactants_eV": {"rev-vdW-DF2": 0.99, "r²SCAN+rVV10": 0.95, "optB88-vdW": 1.12, "RPBE": 1.17, "range": "0.22 eV, 21% of their mean size (0.17 eV without RPBE)"}, "reaction_energy_eV": {"rev-vdW-DF2": 0.14, "r²SCAN+rVV10": 0.01, "optB88-vdW": 0.25, "RPBE": 0.31, "range": "0.30 eV, 169% of their mean size (0.24 eV without RPBE)", "signs": "too near zero to tell"}, "rates": {"about": "By transition-state theory, at kT/h over the highest in free energy of the top and the two sides, with no tunnelling, diffusion or count of equivalent paths. Where two fragments meet, a constant is per site, and is to be multiplied by both coverages. The adsorbate's atoms vibrate harmonically on a rigid slab, with imaginary modes and those under 50 cm⁻¹ raised to that, which understates the entropy of what is loosely bound.", "°C": [200, 300, 400], "forward": {"rev-vdW-DF2_zero_point_change_to_the_top_eV": -0.17, "rev-vdW-DF2_prefactor_over_the_top_at_300_°C_per_s": "6.4e+12", "log10_rate_constant_per_s": {"rev-vdW-DF2": [4.0, 5.6, 6.7], "r²SCAN+rVV10": [4.5, 6.0, 7.1], "optB88-vdW": [2.6, 4.4, 5.7], "RPBE": [2.1, 4.0, 5.4], "range": [2.4, 2.0, 1.7], "range_without_RPBE": [1.9, 1.6, 1.4]}}, "backward": {"rev-vdW-DF2_zero_point_change_to_the_top_eV": -0.01, "rev-vdW-DF2_prefactor_over_the_top_at_300_°C_per_s": "9.6e+12", "log10_rate_constant_per_s": {"rev-vdW-DF2": [4.1, 5.7, 6.8], "r²SCAN+rVV10": [3.1, 4.8, 6.1], "optB88-vdW": [3.7, 5.4, 6.5], "RPBE": [3.9, 5.5, 6.6], "range": [1.0, 0.9, 0.7], "range_without_RPBE": [1.0, 0.9, 0.7]}}}, "in_rev-vdW-DF2": {"apart": {"CCCH2CH(O)O*": "C to 3 W (×2); O to 1 W; O to 2 W", "CCCHCH(O)O*": "C to 3 W (×2); C to 1 W; O to 2 W (×2)", "H*": "H to 3 W"}, "along_the_path": {"before": {"eV_against_the_top_on_the_structures_mesh": -0.94, "parting_C3–H5_Å": 1.1, "bonded": "C to 3 W (×2); O to 2 W (×2)"}, "top": {"eV_against_the_top_on_the_structures_mesh": 0.0, "parting_C3–H5_Å": 1.52, "bonded": "C to 3 W (×2); C to 1 W; H to 1 W; O to 2 W (×2)"}, "after": {"eV_against_the_top_on_the_structures_mesh": -0.6, "parting_C3–H5_Å": 2.42, "bonded": "C to 3 W (×2); C to 1 W; H to 3 W; O to 2 W (×2)"}}, "at_the_top": {"bonds_to_the_slab_Å": {"C1–W(s)": [2.02, 2.23, 2.23], "C2–W(s)": [2.16, 2.27, 2.32], "C3–W(s)": [2.32], "H5–W(s)": [1.83], "O8–W(s)": [2.14, 2.16], "O9–W(s)": [2.15, 2.16]}, "own_bonds_Å": {"C1–C2": 1.4, "C2–C3": 1.47, "C3–H4": 1.1, "C3–C6": 1.52, "C6–H7": 1.1, "C6–O8": 1.43, "C6–O9": 1.46}, "bader_charge_e": -2.73, "bader_charges_e": {"C1": -0.78, "C2": -0.6, "C3": -0.1, "H4": 0.07, "H5": -0.12, "C6": 0.88, "H7": 0.06, "O8": -1.07, "O9": -1.07}, "work_function_eV": {"clean": 5.02, "with_it": 4.51}, "d_band_centre_of_the_bonded_atoms_when_clean_eV": 0.0, "largest_move_of_a_slab_atom_Å": 0.16, "wavenumbers_cm-1": "1014i 198 239 313 357 386 403 429 440 476 515 574 612 655 742 792 841 934 991 1024 1210 1235 1272 1362 1730 2962 3003", "structure_Å": "C1 0.00 0.00 1.39; C2 1.16 -0.77 1.46; C3 1.94 -1.76 2.23; H4 2.49 -1.38 3.11; H5 3.28 -2.03 1.57; C6 1.26 -3.10 2.42; H7 1.14 -3.38 3.47; O8 -0.02 -3.10 1.77; O9 1.94 -4.20 1.75; W(s) -1.31 0.86 0.11; W(s) -0.41 -1.78 0.10; W(s) 1.49 0.93 0.01; W(s) 2.46 -1.64 -0.03; W(s) 0.51 -4.38 0.13; W(s) 3.30 -4.32 0.09"}}, "run_times": ["a search for a fragment's poses with the learned potential PET-MAD (73 atoms): 524 s on 16 vCPUs (Intel Xeon).", "a search for a step's saddles with the learned potential PET-MAD (73 atoms): 329 s on 16 vCPUs (AMD EPYC).", "rev-vdW-DF2 search for a saddle and its ends in our DFT code, with the learned potential PET-MAD choosing the steps (73 atoms): 2,271 s on 16 vCPUs (AMD EPYC).", "rev-vdW-DF2 relaxation of a slab in our DFT code (64 atoms): 78 s on 16 vCPUs (Intel Xeon).", "rev-vdW-DF2 single point on a slab in our DFT code, with a search for lower electronic states, 3 runs (64 to 73 atoms): 35 to 827 s each on 16 vCPUs (AMD EPYC, Intel Xeon).", "r²SCAN+rVV10 single point on a slab in our DFT code, with a search for lower electronic states, 2 runs (64 to 73 atoms): 196 to 453 s each on 16 vCPUs (Intel Xeon).", "optB88-vdW single point on a slab in our DFT code, with a search for lower electronic states, 2 runs (64 to 73 atoms): 75 to 89 s each on 16 vCPUs (AMD EPYC).", "RPBE single point on a slab in our DFT code, with a search for lower electronic states, 2 runs (64 to 73 atoms): 36 to 94 s each on 16 vCPUs (AMD EPYC, Intel Xeon).", "searches for saddles and their ends with a learned potential, and not DFT (73 atoms): 23 s on one shared H100.", "rev-vdW-DF2 force constants of an adsorbate by finite differences in our DFT code, 2 runs (73 atoms): 760 to 4,713 s each on 16 vCPUs (AMD EPYC, Intel Xeon)."]}